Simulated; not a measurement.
{"formula": "LaCuHf2N4", "space_group": "Cmcm", "property": "point defect", "of": {"defect": "C on N's site", "site": ["N", "4a", 0, 0, 0]}, "method": {"name": "HSE06 supercell at one k-point, with the atoms held where r²SCAN left them after a search in PBEsol, and corrected for its size", "program": "VASP 6.6.1, with our DFT code for the band gap and the permittivities, and pydefect 0.10.1 for the correction"}, "notes": ["Charges from +1 to −1 were calculated, in a supercell of 80 atoms whose images lie 9.9 Å apart. There, at one mean-value k-point, away from Γ, VASP relaxed twelve defect structures with PBEsol, and then, with r²SCAN, the best at each charge that the defect held. A relaxation stops, often at its first step in the second functional, once it is predicted to gain under 4 meV more in the first or 8 meV in the second, and that gain is counted. One that runs out of steps may have up to 50 meV left. The size correction (after Kumagai and Oba) uses a static permittivity of 37 to 90 by axis, from our DFT code's perturbation theory with r²SCAN. That functional gives this crystal a direct gap of only 0.50 eV, so the permittivity is a rough one, from a coarse k-mesh that avoids the points of high symmetry. Of three sites it is on the one that is lowest at a charge of −1, by 0.10 and 0.18 eV in PBEsol. Its other charges were started only there, and on another site its levels may differ.", "Only the nearest neighbours are listed, so longer bonds may be left out."], "caution": "Some of these results are doubtful; see the notes after them.", "values": {"host_band_gap_eV": 1.01, "stable_charges": [0, -1], "further_charges_may_be_stable": true, "transition_levels": [{"charges": "0/-1", "above_valence_band_eV": null, "below_conduction_band_eV": null}]}, "structure": {"cell": {"a": 3.302, "b": 10.955, "c": 11.208}, "sites": [["La", "4c", 0, 0.1028, 0.25], ["Cu", "4c", 0, 0.8375, 0.25], ["Hf", "8f", 0, 0.3657, 0.0556], ["N", "4a", 0, 0, 0], ["N", "4c", 0, 0.4417, 0.25], ["N", "8f", 0, 0.2634, 0.6051]], "relaxed_in": "r²SCAN", "starting_structure": "a calculated one from the Alexandria database"}, "ground_state": {"method": "r²SCAN", "program": "our DFT code", "energy_above_hull_meV_per_atom": 38, "magnetic_order": "none"}, "notes_on_the_results": {"notes": ["VASP then ran HSE06 on two of the defect's structures and on the perfect cell, with the atoms held. Those are the states that were stable in r²SCAN or might become so, and the hybrid hasn't tested any other charge. The valence-band top is the perfect cell's highest level, moved by r²SCAN's step from its k-point to the true top, and the gap of 1.0 eV is HSE06's by our DFT code. These values leave out spin–orbit coupling, which hardly changes the ground state's gap.", "As the Fermi level rises through the gap, the defect's charge goes from 0 to −1. (0/−1) isn't settled: at a charge of 0, not every starting structure settled in the search for a distortion that traps its hole. It isn't known whether the defect can turn positive.", "Counting from the valence-band top, the study from r²SCAN's energies, in the same gap, has (0/−1) not settled.", "At a charge of −1, it has 4 Hf at 2.29 Å and 2 La at 2.95 Å, where N had 4 Hf at 2.30 Å and 2 La at 3.02 Å.", "In HSE06 some of the charge is in a band at a charge of 0, so that state is left out.", "These further numbers aren't settled. A state at a charge of 0 isn't counted, since some of the charge is in a band. If it is counted, then by HSE06's own states, at 0 and −1, (0/−1) lies 0.07 eV inside the valence band. The energy of so spread a hole depends on the cell. At its one k-point, the perfect crystal's highest filled level lies 0.27 eV below the valence-band top, and the hole gains up to 0.13 eV by exchange with itself.", "The remaining notes are on the crystal's structure and ground state.", "In r²SCAN, a gap as narrow as this crystal's is often half the real one, or less."], "on_the_method": {"known_error": "Only two deep acceptors' levels were checked, which were 0.06 and 0.13 eV deeper than measured."}}, "run_times": {"this_property": ["Our DFT code, r²SCAN single point (16 atoms, 48 k-points): 12 s on 4 vCPUs (AMD EPYC).", "Our DFT code, HSE06 single point with band energies (16 atoms, 96 k-points, bands at 2 k-points): 3.9 min on 16 vCPUs (AMD EPYC).", "Our DFT code, r²SCAN single point with band energies (16 atoms, 96 k-points, bands at 4 k-points): 17 s on 4 vCPUs (AMD EPYC).", "Our DFT code, r²SCAN DFPT permittivity and Born charges with their ground state (16 atoms, 40 k-points): 3.6 min on 16 vCPUs (AMD EPYC).", "Our DFT code, r²SCAN DFPT Γ-point phonons with their ground state (16 atoms, 40 k-points): 23 min on 16 vCPUs (AMD EPYC).", "pydefect, finite-size charge corrections, 13 runs: 2 to 4 s each on 4 vCPUs, summing to 32 s.", "Its runs, timed or not, include those on the perfect crystal, and the semilocal search for the defect's structures."]}}